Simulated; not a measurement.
{"subject": "a clean grain boundary", "material": "W (bcc)", "boundary": "Σ67 (972)[-111] symmetric tilt boundary", "method": "Plane-wave PAW DFT in our DFT code, at 0 K, without vibrations or spin–orbit coupling. The cell is a periodic bicrystal of 126 atoms, with two equivalent boundaries about 18 Å apart. r²SCAN relaxed its atoms (to 0.01 eV/Å, from a shaken start in place of the program's test for saddles) and its third vector, with the other two held at r²SCAN's bulk lattice. The boundary's energy is the bicrystal's excess over the perfect crystal, on the same k-points in the plane. The work of separation is the energy to part one boundary into two faces in the same repeat, so it has no plastic work and no larger reconstruction. The faces are as the cut leaves them, and may keep part of the boundary. r²SCAN relaxed the faces on a coarser mesh, and their energy is on the bicrystal's. The values in PBEsol and RPBE are single points on r²SCAN's structures, scaled evenly to each method's own bulk volume. The bicrystal's mesh has 54 k-points, a Gaussian smearing of 0.15 eV is extrapolated to none, and the smooth cutoff's middle is 450 eV in r²SCAN, 450 eV in PBEsol and 450 eV in RPBE. The search for lower electronic states was on for these energies.", "search": "Potentials only proposed the structures. 1,509 trials, many with annealing, varied the grains' slide and the boundary's number of atoms, in repeats of up to 2 coincidence cells. Most ran on the learned potential NEP89, and the learned potential PET-MAD ranked the best. The first two searches, which were independent, ended on the same energy. r²SCAN relaxed 5 candidates, and this is the lowest that ended soundly, or the simplest within 0.003 J/m² plus 0.7% of it. The cut is the weakest that the potential found among 74 flat and wavy ones, with the two weakest compared in r²SCAN.", "lab_check": "This sort missed its lab check, of clean boundaries in metals. The median of three of our higher-energy boundaries stood for a polycrystal. The energies were measured hot, and ours are at 0 K. Works of separation are unchecked.", "our_tests": "These are of samples from all our crystals. Of 62 boundaries searched again, about three times as long and from other seeds, 4 fell by 3 to 5% in energy and no other by over 1%. In 30, grains 1.7 times as thick changed the energy by 1.3% on average (at most 6.5%), and the excess volume by 0.03 Å (10% of its mean). Relaxing 13 again, with no symmetry and the program's own tolerances and test for saddles, left 12 within 0.5%, while one grain of the other transformed. On six, VASP's r²SCAN was within 3% of our DFT code's in the work of separation, and in the energy within 4%, or 0.003 J/m² for a twin of 0.02.", "geometry": {"relation": "The upper grain is the lower one turned by 180° about the boundary's normal.", "disorientation_deg": 24.4, "lower_grain's_directions": {"x": "[-111]", "y": "[5 -11 16]"}, "r²SCAN_lattice_constants_A": [3.169, 3.169, 3.169], "in_series": ["symmetric tilt about [-111], at 24.4° (the tilt angle, which is 0° on (110))"]}, "boundary_energy_J_m2": {"r²SCAN": 2.621, "PBEsol": 2.528, "RPBE": 2.344}, "work_of_separation_J_m2": {"r²SCAN": 4.88, "PBEsol": 5.06, "RPBE": 4.23}, "agreement": "The methods agree on the sign of the boundary's energy, and span 11% of r²SCAN's value. The methods agree on the sign of the work of separation, and span 17% of r²SCAN's value.", "r²SCAN_plain_faces": {"about": "r²SCAN relaxed the perfect crystal's slab, 14 Å thick or more and in its smallest repeat, at the flat cut on this plane that the potential found weakest. Where the grains' planes differ, it's the mean of their two slabs. The work to those faces is the work of that cleaving less the boundary's energy.", "work_of_cleaving_the_perfect_crystal_J_m2": 7.49, "work_of_separation_to_those_faces_J_m2": 4.87}, "r²SCAN_form": {"about": "A bond joins atoms within 3.83 Å. An atom is disturbed if its nearest shells, of twelve or more atoms, lie, as a root mean square, over a tenth of the shortest bond from their places in either grain. A hole's radius is the distance from its middle to the nearest nucleus. Counts are for one boundary.", "excess_volume_A3_per_A2": 0.3, "repeat_in_coincidence_cells": 1, "repeat's_area_A2": 58.1, "the_boundary's_plane_is": "no mirror or glide plane", "disturbed_atoms_per_nm2": 29.2, "net_bonds_missing_per_nm2": 6.9, "bonds_cut_in_separation_per_nm2": 55.1, "shortest_distances_A": {"bicrystal": {"W–W": 2.51}, "bulk": {"W–W": 2.74}}, "roomiest_hole's_radius_A": {"bicrystal": 2.15, "bulk": 1.77}}, "r²SCAN_sites": {"about": "The 12 most disturbed of the boundary's unlike sites, and then the bulk's.", "columns": ["element", "height_over_the_boundary_A", "in_each_repeat", "bonds", "shortest_bond_A", "mean_bond_A", "voronoi_volume_A3", "bader_charge_e"], "rows": [["W", 0.66, 1, 12, 2.51, 2.87, 16.0, -0.19], ["W", -0.57, 1, 12, 2.56, 2.87, 16.0, -0.19], ["W", 0.69, 1, 12, 2.57, 2.91, 16.7, -0.16], ["W", -0.57, 1, 12, 2.51, 2.82, 15.1, -0.17], ["W", -0.57, 1, 14, 2.71, 2.99, 17.0, -0.03], ["W", 1.03, 1, 15, 2.74, 3.11, 18.3, 0.11], ["W", 1.0, 1, 15, 2.72, 3.07, 17.6, 0.11], ["W", -0.86, 1, 15, 2.73, 3.08, 18.2, 0.13], ["W", -0.93, 1, 15, 2.74, 3.13, 18.9, 0.11], ["W", -2.32, 1, 13, 2.52, 2.9, 16.1, 0.01], ["W", -2.35, 1, 13, 2.58, 2.93, 16.7, 0.0], ["W", 2.56, 1, 13, 2.58, 2.94, 16.6, -0.02], ["W", "bulk", null, 14, 2.74, 2.93, 15.9, 0.0]]}, "r²SCAN_other_forms": [{"repeat_in_coincidence_cells": 1, "boundary_energy_J_m2": 2.643, "excess_volume_A3_per_A2": 0.27}, {"repeat_in_coincidence_cells": 1, "boundary_energy_J_m2": 2.71, "excess_volume_A3_per_A2": 0.28}], "r²SCAN_structure": {"about": "The relaxed bicrystal, in Cartesian Å. One boundary lies at z = 17.55, and the other at about 0.", "cell": [[2.744, 0.0, 0.0], [0.915, 21.179, 0.0], [0.0, 0.0, 35.097]], "atoms": ["W 1.02 11.34 0.66", "W 0.10 1.98 0.69", "W 3.00 13.93 1.00", "W 2.09 4.60 1.03", "W 2.23 16.66 1.65", "W 1.29 7.26 1.78", "W 1.29 19.18 1.91", "W 2.95 9.69 2.40", "W 2.03 0.40 2.56", "W 2.06 12.28 2.98", "W 1.15 2.94 3.08", "W 1.19 14.82 3.46", "W 0.28 5.43 3.58", "W 3.06 17.40 4.00", "W 2.10 7.97 4.24", "W 2.11 19.89 4.49", "W 1.17 10.53 4.83", "W 0.26 1.22 5.03", "W 3.00 13.09 5.38", "W 2.09 3.72 5.55", "W 2.11 15.63 5.91", "W 1.19 6.23 6.10", "W 1.19 18.16 6.46", "W 3.01 8.78 6.69", "W 3.02 20.66 6.98", "W 2.10 11.34 7.26", "W 1.19 1.99 7.50", "W 1.18 13.89 7.82", "W 0.28 4.50 8.02", "W 3.01 16.42 8.38", "W 2.11 7.03 8.56", "W 2.10 18.93 8.94", "W 1.18 9.59 9.14", "W 0.27 0.25 9.48", "W 3.01 12.14 9.71", "W 2.11 2.75 9.98", "W 2.09 14.67 10.29", "W 1.20 5.28 10.46", "W 1.18 17.20 10.85", "W 3.02 7.84 10.99", "W 3.00 19.72 11.44", "W 2.09 10.41 11.59", "W 1.19 1.02 11.99", "W 1.19 12.92 12.18", "W 0.29 3.52 12.41", "W 3.01 15.45 12.75", "W 2.13 6.08 12.87", "W 2.08 17.99 13.33", "W 1.19 8.66 13.40", "W 1.16 20.50 14.00", "W 2.99 11.19 14.10", "W 2.12 1.81 14.51", "W 2.11 13.68 14.63", "W 1.25 4.33 14.77", "W 1.21 16.25 15.20", "W 0.34 6.95 15.23", "W 2.86 18.68 15.83", "W 1.95 9.35 15.84", "W 1.16 0.13 16.62", "W 1.16 11.97 16.69", "W 3.12 14.57 16.97", "W 2.24 5.35 16.98", "W 0.39 2.78 16.98", "W 2.64 9.83 18.21", "W 3.56 19.20 18.24", "W 0.66 7.25 18.54", "W 1.56 16.58 18.58", "W 1.43 4.52 19.20", "W 2.37 13.92 19.33", "W 2.37 2.00 19.46", "W 0.71 11.49 19.95", "W 1.63 20.78 20.11", "W 1.60 8.90 20.53", "W 2.51 18.24 20.63", "W 2.46 6.36 21.00", "W 3.38 15.74 21.13", "W 0.60 3.78 21.55", "W 1.56 13.21 21.79", "W 1.55 1.29 22.04", "W 2.49 10.65 22.38", "W 3.40 19.96 22.57", "W 0.66 8.09 22.93", "W 1.57 17.46 23.10", "W 1.55 5.55 23.46", "W 2.47 14.95 23.65", "W 2.47 3.02 24.01", "W 0.65 12.40 24.24", "W 0.64 0.52 24.53", "W 1.56 9.84 24.81", "W 2.47 19.19 25.05", "W 2.48 7.29 25.37", "W 3.38 16.68 25.57", "W 0.65 4.76 25.92", "W 1.55 14.15 26.11", "W 1.56 2.24 26.49", "W 2.48 11.59 26.68", "W 3.39 20.93 27.03", "W 0.65 9.04 27.26", "W 1.55 18.43 27.53", "W 1.57 6.51 27.83", "W 2.46 15.90 28.01", "W 2.48 3.98 28.40", "W 0.63 13.34 28.54", "W 0.65 1.46 28.99", "W 1.57 10.77 29.14", "W 2.47 20.16 29.54", "W 2.47 8.26 29.73", "W 3.36 17.66 29.96", "W 0.65 5.73 30.30", "W 1.53 15.10 30.41", "W 1.58 3.19 30.88", "W 2.47 12.52 30.95", "W 2.50 0.68 31.55", "W 0.67 9.99 31.65", "W 1.54 19.37 32.05", "W 1.55 7.50 32.18", "W 2.41 16.85 32.32", "W 2.44 4.93 32.75", "W 3.32 14.22 32.77", "W 0.80 2.50 33.37", "W 1.71 11.82 33.39", "W 2.50 21.04 34.17", "W 2.50 9.21 34.24", "W 0.54 6.61 34.52", "W 1.42 15.83 34.53", "W 3.27 18.40 34.53"]}, "run_times": ["search for the boundary's low forms, on the learned potential NEP89 (in LAMMPS) and the learned potential PET-MAD, 2 runs: 462 to 492 s each on 16 vCPUs (AMD EPYC, Intel Xeon).", "r²SCAN relaxation of the bulk, in our DFT code (1 atoms): 18 s on 16 vCPUs (AMD EPYC).", "r²SCAN relaxation of one form of the boundary, with single points of it and of the perfect crystal, in our DFT code, 4 runs (124 to 126 atoms): 587 to 2,427 s each on 16 vCPUs (AMD EPYC, Intel Xeon).", "r²SCAN relaxation of one form of the boundary, with single points of it and of the perfect crystal, in our DFT code (250 atoms): 796 s on 32 vCPUs (AMD EPYC).", "r²SCAN single points of the bicrystal and the perfect crystal, in our DFT code (126 atoms): 1,340 s on 32 vCPUs (AMD EPYC).", "search for the weakest cut, on the learned potential PET-MAD (126 atoms): 55 s on 16 vCPUs (Intel Xeon).", "r²SCAN relaxation and single point of the cleaved cell, in our DFT code, 2 runs (126 atoms): 1,987 to 3,573 s each on 32 vCPUs (AMD EPYC, Intel Xeon).", "PBEsol relaxation of the bulk, in our DFT code (1 atoms): 13 s on 16 vCPUs (AMD EPYC).", "PBEsol single points of the bicrystal and the perfect crystal, in our DFT code (126 atoms): 38 s on one H100.", "PBEsol single point of the cleaved cell, in our DFT code (126 atoms): 47 s on one H100.", "RPBE relaxation of the bulk, in our DFT code (1 atoms): 14 s on 16 vCPUs (AMD EPYC).", "RPBE single points of the bicrystal and the perfect crystal, in our DFT code (126 atoms): 38 s on one H100.", "RPBE single point of the cleaved cell, in our DFT code (126 atoms): 42 s on one H100.", "r²SCAN single points of the bicrystal and the perfect crystal, in our DFT code, 2 runs (124 to 126 atoms): 62 to 67 s each on one H100.", "search for the perfect crystal's weakest flat cut, on the learned potential PET-MAD (52 atoms): 30 s on 8 vCPUs (AMD EPYC).", "r²SCAN relaxation and single point of the cleaved cell, in our DFT code (52 atoms): 35 s on one H100."]}